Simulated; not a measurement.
{"formula": "Mg3AgZn", "space_group": "Pmmn", "property": "relaxed structure and formation energy", "method": {"name": "r²SCAN", "program": "dft", "known_error": "On alloys and other crystals with few anions or none in our tests, it missed measured formation enthalpies by 0.05 eV per atom and volumes by 1.5% on average. Its competing phases and elements may have used any of our builds. Put on one zero, their energies agreed within 0.13 meV per atom in nine of ten, but about one magnetic run in fifty ended in another state."}, "notes": ["A learned potential took the relaxation's first steps, and DFT finished it. No distortion of lower symmetry was looked for, except any that an order of spins or orbitals brings, so the crystal may be unstable against one.", "The hull is built from a list of measured and predicted phases of these elements, in the same method. Most of those were relaxed by a learned potential and then loosely by DFT, which in a few left the potential's cell as it was.", "In our tests the cohesive energies of 22 transition metals missed by 0.4 eV per atom on average, and a compound carries its elements' errors in proportion.", "The states at the Fermi level are averaged over about 0.1 eV.", "A label such as Mg1 counts that element's sites, in the structure's order.", "The formation energy is relative to hcp Mg, fcc Ag and hcp Zn.", "Our list of phases has no other structure of this formula, so none was compared."], "values": {"formation_energy_eV_per_atom": -0.094, "energy_above_hull_meV_per_atom": 55, "cohesive_energy_eV_per_atom": 1.99, "band_gap_eV": 0.0, "states_at_fermi_level_per_eV_per_atom": 0.33, "unenhanced_sommerfeld_coefficient_mJ_per_K2_per_mol_of_atoms": 0.77, "density_g_per_cm3": 4.18, "volume_Å3_per_atom": 19.56, "magnetic_order": "none", "dimensions_of_bonding": 3, "is_polar": false, "nearest_neighbours_Å": {"Ag–Zn": 2.56, "Mg–Zn": 2.69, "Mg–Ag": 2.7}, "neighbours": {"Mg1": "2 Zn at 2.69 Å, 2 Ag at 2.70 Å and 8 Mg (2 at 3.14, 2 at 3.19 and 4 at 3.30 Å)", "Mg2": "3 Ag (1 at 2.84 and 2 at 3.00 Å), 3 Zn (1 at 2.84 and 2 at 2.98 Å) and 5 Mg at 3.03 to 3.30 Å", "Ag": "2 Zn at 2.56 and 2.99 Å and 8 Mg (2 at 2.70, 2 at 2.84 and 4 at 3.00 Å)", "Zn": "2 Ag at 2.56 and 2.99 Å and 8 Mg (2 at 2.69, 2 at 2.84 and 4 at 2.98 Å)"}, "lowest_mixture_of_other_formulas": [{"formula": "Mg2Ag", "space_group": "Fd-3m", "share_of_atoms": 0.425, "formation_energy_eV_per_atom": -0.16, "structure_is_from": "Alexandria"}, {"formula": "MgZn2", "space_group": "P6_3/mmc", "share_of_atoms": 0.3, "formation_energy_eV_per_atom": -0.165, "structure_is_from": "the Materials Project"}, {"formula": "Mg26Ag7", "space_group": "Fm-3", "share_of_atoms": 0.275, "formation_energy_eV_per_atom": -0.117, "structure_is_from": "the Materials Project"}], "energy_above_that_mixture_meV_per_atom": 55}, "structure": {"origin_choice": 2, "cell": {"a": 4.485, "b": 7.855, "c": 5.55}, "sites": [["Mg", "2a", 0.25, 0.25, 0.2469], ["Mg", "4e", 0.25, 0.0573, 0.7523], ["Ag", "2b", 0.25, 0.75, 0.4833], ["Zn", "2b", 0.25, 0.75, 0.0215]], "relaxed_in": "r²SCAN", "before_relaxation": {"source": "a calculated one from the Alexandria database", "space_group": "Pmmn", "origin_choice": 2, "cell": {"a": 4.557, "b": 8.056, "c": 5.498}, "sites": [["Mg", "2a", 0.25, 0.25, 0.247], ["Mg", "4e", 0.25, 0.0577, 0.7506], ["Ag", "2b", 0.25, 0.75, 0.4867], ["Zn", "2b", 0.25, 0.75, 0.0172]]}}, "notes_on_the_results": {"notes": ["No lower state came from starting with parallel spins."]}, "run_times": {"relaxation_and_ground_state": ["The learned potential PET-MAD, first guess at the structure, which DFT may not use (10 atoms): 12 s on 4 vCPUs (AMD EPYC).", "r²SCAN single point, 5 runs (10 atoms): from 15 s (48 k-points, spin-polarised) to 26 s (450 k-points) on 4 vCPUs (Intel Xeon), summing to 96 s.", "r²SCAN relaxation, 2 runs (10 atoms, 4 steps): 19 s (210 k-points) and 19 s (450 k-points) on 16 vCPUs (Intel Xeon).", "r²SCAN single point with band energies (10 atoms, 224 k-points, bands at 212 k-points): 17 s on 16 vCPUs (Intel Xeon).", "Together these used 22 vCPU-minutes."]}}